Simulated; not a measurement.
{"formula": "Ni0.492Rh0.508", "space_group": "Fm-3m", "property": "random alloy", "of": {"alloy": "Ni1-xRhx", "x": 0.508}, "method": {"name": "r²SCAN on a special quasirandom cell of 63 atoms, at 0 K and without the entropy of mixing", "program": "The DFT code, and icet 4.0 for the arrangement", "known_error": "In our tests on eight alloys of two metals, the mixing energy missed the measured or fitted one by 17 meV per atom on average, and by 48 in Cu–Au."}, "notes": ["The cell's spins were started in the ferromagnetic order that was found for Ni. No other start was tried, so a lower state may exist, and a real alloy's spins may be disordered. The mixing energy is taken from each end member's own lowest state, which for Rh has no moments.", "In our tests on metals, r²SCAN made strong magnets' moments 14% too large on average, and gave moments to many that have no magnetic order, which can also shift a mixing energy.", "Spin–orbit coupling is left out, though it is strong on Rh, and can change or remove the moments, and with them the order and any gap.", "The distances are means over each shared site's 12 nearest atoms.", "The formation energy is relative to fcc Rh and ferromagnetic fcc Ni.", "Our list of phases has no other structure of this formula, so none was compared."], "structure": {"cell": {"a": 3.676}, "sites": [[{"Ni": 0.492, "Rh": 0.508}, "4a", 0, 0, 0]], "relaxed_in": "r²SCAN", "starting_structure": "one between the relaxed Ni and Rh, both begun in the structure of Ni, which is a measured one from the Crystallography Open Database"}, "values": {"mixing_energy_meV_per_atom": 36.0, "interaction_parameter_eV_per_shared_site": 0.144, "formation_energy_eV_per_atom": 0.036, "net_spin_moment_μB_per_atom": 0.75, "mean_sizes_of_spin_moments_in_atomic_spheres_μB": {"Rh": 0.64, "Ni": 0.95}, "density_g_per_cm3": 10.85, "volume_Å3_per_atom": 12.42, "volume_above_vegards_law_percent": 2.8, "mean_nearest_neighbour_distances_Å": {"Ni–Ni": 2.57, "Ni–Rh": 2.6, "Rh–Rh": 2.63}}, "ground_state": {"method": "r²SCAN", "program": "dft", "energy_above_hull_meV_per_atom": 36}, "notes_on_the_results": {"notes": ["The mixing energy takes the end members on the cell's own k-points, and would be 36.0 meV per atom with them on their usual meshes. In our tests on small cells of metals, the k-points left errors of up to 4 meV per atom in the mixing energy.", "The structure is the supercell's average, in Ni's symmetry, and the atoms lie up to 0.10 Å from its sites. A learned potential took the relaxation's first steps, and DFT finished it."]}, "run_times": {"this_property": ["r²SCAN single point, 18 runs: from 1 s (1 atom, 9×9×9 k-mesh, spin-polarised) to 2.2 min (1 atom, 9,450 k-points, spin-polarised) on 4 vCPUs, summing to 4.1 min.", "r²SCAN single point (63 atoms, 150 k-points, spin-polarised): 2.6 h on 32 vCPUs (AMD EPYC).", "r²SCAN relaxation, 5 runs: from 4 s (1 atom, 19×19×19 k-mesh, 4 steps) to 24 s (2 atoms, 4,000 k-points, spin-polarised, 5 steps) on 4 vCPUs, summing to 63 s.", "r²SCAN relaxation, 2 runs (spin-polarised, 5 steps): 27 s (2 atoms, 10,976 k-points) and 3.6 h (63 atoms, 4×4×4 k-mesh) on 16 vCPUs.", "r²SCAN single point with band energies, 2 runs (1 atom): 1 s (15×15×15 k-mesh, bands at 413 k-points) and 10 s (27×27×27 k-mesh, bands at 572 k-points, spin-polarised) on 4 vCPUs.", "The learned potential PET-MAD, first guess at the structure, which DFT may not use (1 atom): 14 s on 4 vCPUs (Intel Xeon).", "The learned potential PET-OMat, relaxations of the shaken end members, with the choice of their supercell (63 atoms): 31 s on 4 vCPUs (Intel Xeon).", "icet and the learned potential PET-OMat, search for a special quasirandom structure, and its relaxation to start DFT from (63 atoms): 26 s on 4 vCPUs (Intel Xeon).", "Together these used 141 vCPU-hours.", "Its runs, timed or not, include those on its pure end members."]}}